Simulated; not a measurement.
{"formula": "AcI3", "space_group": "P6_3/m", "property": "refractive index and optical absorption", "method": {"name": "r²SCAN with spin–orbit coupling, by independent particles, with the shift that would give HSE06's gap without the coupling, and without excitons, local fields or phonons", "program": "dft", "known_error": "In our tests it missed 15 measured gaps of compounds of Tl, Pb or Bi by 0.4 eV on average, mostly too low, and eight refractive indices were 4% too high."}, "notes": ["Each transition is smeared by 0.1 eV, which limits how well an onset is placed.", "The onsets share the error of HSE06's gap. In our tests on 150 semiconductors to which it gave 1 to 4 eV, HSE06 missed the measured gap by 0.3 eV on average, and was up to about 1 eV too narrow in ionic ones.", "The remaining notes are on the crystal's structure and ground state.", "The gap of a halide in r²SCAN+rVV10 is typically 25 to 35% too narrow, by our tests.", "With spin–orbit coupling a gap in r²SCAN+rVV10 is usually too narrow, so it needn't be nearer the real one than the gap without."], "values": {"refractive_index_at_long_wavelengths": 2.17, "electronic_permittivity": 4.73, "refractive_index_at_589_nm": 2.26, "refractive_index_at_589_nm_by_polarisation": {"across c": 2.25, "along c": 2.29}, "birefringence_at_long_wavelengths": 0.043, "birefringence_at_589_nm": 0.048, "abbe_number": 18, "onset_of_direct_absorption_at_1_per_μm_eV": 3.97, "onset_above_band_gap_eV": 0.61, "onset_of_direct_absorption_at_10_per_μm_eV": 4.47, "direct_absorption_at_589_nm_per_μm": 0, "efficiency_of_an_ideal_solar_cell_0.5_μm_thick_by_direct_absorption_percent": 0.2}, "structure": {"cell": {"a": 8.85, "c": 4.931}, "sites": [["Ac", "2c", "1/3", "2/3", 0.25], ["I", "6h", 0.3823, 0.0855, 0.25]], "relaxed_in": "r²SCAN+rVV10", "starting_structure": "a calculated one from the Alexandria database"}, "ground_state": {"method": "r²SCAN+rVV10", "program": "dft", "energy_above_hull_meV_per_atom": 0, "magnetic_order": "none"}, "notes_on_the_results": {"notes": ["Every transition is moved up by 0.42 eV, which without the coupling would make the least direct gap 3.73 eV, as in HSE06. The coupling narrows r²SCAN's least direct gap by 0.37 eV, to 2.93 eV, which the shift makes 3.36 eV. It narrows r²SCAN's band gap by 0.37 eV, and the same change turns the 3.73 eV in HSE06 into 3.36 eV.", "Direct absorption that is under 1 per μm, but can still matter in a thick piece, begins at the least direct gap of 3.36 eV.", "Some polarisation reaches 1 per μm at 3.93 eV, and at 4.10 eV all of them do, a spread of 0.17 eV. By axis, it is first reached at 3.93 eV across c and 4.10 eV along c.", "Up to 10 eV, the mean ε₂, smoothed by 0.1 eV, has a peak of 9.4 at 6.5 eV.", "Without the coupling, by the same functional and shift, absorption would reach 1 per μm at 4.20 eV, which is 0.47 eV above its band gap of 3.73 eV; the spread between polarisations would be 0.21 eV; the index at 589 nm would be 2.25; the Abbe number would be 19.2; a film's efficiency would be 0.0%."]}, "run_times": {"this_property": ["r²SCAN single point, 2 runs (8 atoms): 11 s (45 k-points) and 20 s (200 k-points) on 4 vCPUs (AMD EPYC).", "r²SCAN single point with band energies, 2 runs (8 atoms, 45 k-points): 12 s (bands at 3 k-points) and 34 s (bands at 57 k-points) on 4 vCPUs (AMD EPYC).", "HSE06 single point with band energies (8 atoms, 36 k-points, bands at 2 k-points): 20 s on 32 vCPUs (AMD EPYC).", "r²SCAN+SOC single point with band energies (8 atoms, 45 k-points, with a search for the band edges over many further k-points): 2.0 min on 16 vCPUs (AMD EPYC).", "r²SCAN+SOC single point with independent-particle optics (8 atoms, 45 k-points, 2,880-point k-mesh for the optics, 160 empty bands): 25 min on 32 vCPUs (AMD EPYC).", "r²SCAN single point with independent-particle optics (8 atoms, 45 k-points, 2,880-point k-mesh for the optics, 80 empty bands): 2.6 min on 16 vCPUs (AMD EPYC).", "r²SCAN single point with independent-particle optics (8 atoms, 96 k-points, 80 empty bands, k·p interpolation between the k-points): 12 min on 4 vCPUs (AMD EPYC).", "Together these used 16 vCPU-hours."]}}